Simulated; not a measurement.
{"formula": "Sn2O(CN2)", "space_group": "Pccn", "property": "doping limits", "method": {"name": "r²SCAN supercells of the charged native defects, at one k-point, corrected for their size, and set against HSE06's band edges", "program": "VASP 6.6.1, with our DFT code for the band edges and the permittivity, and pydefect 0.10.1 for the correction", "known_error": "Where two crystals' limits differed by 0.75 eV or more, the one with the lower value had reached the higher measured carrier density in 26 of 26 p-type pairs, mostly against three oxides, and 36 of 47 n-type ones, and in wide gaps the limits can be too hopeful by 0.7 eV or more."}, "notes": ["The limits are from vacancies of Sn, C, O and N; the vacancy of a whole CN₂ ion; interstitial Sn, C, O and N; the antisites O on N, O on C, O on Sn, N on C, N on Sn, C on O, Sn on O, Sn on N, N on O and C on N. Net charges are in brackets, with any spin. With its electrons paired, each is taken at its usual charges, or, if it has none, at growing charges of both signs, up to one that is too great for it, and beyond 4 only as far as its ions' full charges lead. Unpaired electrons are tried where one of those states has a level for them. A listed state needn't be the defect's stable one anywhere in the gap, and at a high charge may include carriers that the host traps beside it. No molecular ion was calculated as an interstitial. The supercell has 96 atoms, and its images lie 11.1 Å apart. There, at one mean-value k-point, away from Γ, VASP relaxed 130 defect structures with PBEsol, and then, with r²SCAN, each defect's best at each charge that it held. A relaxation stops, often at its first step in the second functional, once it is predicted to gain under 4 meV more in the first or 8 meV in the second, and that gain is counted. One that runs out of steps may have up to 50 meV left. The size correction (after Kumagai and Oba) uses a static permittivity of 12 to 69 by axis.", "A limit is the Fermi level at which the first of these native defects costs nothing, and says nothing of whether a dopant dissolves or is shallow.", "The remaining notes are on the crystal's structure and ground state.", "The gap in r²SCAN is typically 20 to 30% too narrow, by our tests."], "structure": {"cell": {"a": 5.46, "b": 13.506, "c": 5.561}, "sites": [["Sn", "8e", 0.0476, 0.1505, 0.4651], ["C", "4a", 0, 0, 0], ["O", "4c", 0.25, 0.25, 0.2504], ["N", "8e", 0.1231, 0.0665, 0.0874]], "relaxed_in": "r²SCAN", "starting_structure": "a calculated one from the Materials Cloud three-dimensional crystals database, as copied in the data set Massive Atomic Diversity"}, "values": {"host_band_gap_eV": 2.0, "p_type_limit_above_valence_band_eV": 0.12, "n_type_limit_below_conduction_band_eV": null, "growth_for_these_limits": "the only one that competing phases leave"}, "ground_state": {"method": "r²SCAN", "program": "our DFT code", "energy_above_hull_meV_per_atom": 78, "magnetic_order": "none"}, "notes_on_the_results": {"notes": ["Aligned by the mean electrostatic potential, HSE06's valence-band top lies 0.24 eV below r²SCAN's, and its conduction-band bottom 0.19 eV above r²SCAN's, whose gap is 1.56 eV with the supercell's settings. These values leave out spin–orbit coupling, which hardly changes the ground state's gap. The chemical potentials are bounded by the crystal's competing phases, calculated in our DFT code with r²SCAN at 0 K, and by N₂ and O₂ at 1000 K and 1 bar, with free energies from CODATA and the NIST-JANAF tables. Any lower form of its own formula is ignored. These energies put the crystal 73 meV per atom above its competing phases of other formulas, so it is taken as level with them, which narrows the chemical potentials' range or fixes them. No growth is in equilibrium with so unstable a crystal. Its own atoms' chemical potentials are on average 0.07 eV higher than those that are used, and one element's may be many times that, which could shift a limit either way.", "p-type limit: 0.12 eV, counted from the valence-band top into the gap. With the Fermi level there, the CN₂ vacancy (2+) costs nothing. By HSE06's edges that is too near the edge to tell whether p-type doping is hindered. This is with chemical potentials, counted from the elements at 0 K, of 0.00 eV for Sn, 0.00 eV for C, −2.80 eV for O and 0.00 eV for N, in equilibrium with elemental C, elemental Sn and solid SnO₂ from the Materials Project. By these energies the crystal can't form from N₂ and O₂ at 1000 K and 1 bar (−1.03 eV for N and −1.10 eV for O).", "In that growth, with the Fermi level at the valence-band top, the formation energies, in the order in which the donors would pin it, are −0.23 eV for the CN₂ vacancy (2+), 0.91 eV for Sn on O (4+), 0.47 eV for the O vacancy (2+), 0.31 eV for O on N (+), 1.65 eV for interstitial Sn (4+), 1.27 eV for interstitial Sn (3+, spin 1/2), 0.98 eV for interstitial Sn (2+), 1.55 eV for Sn on O (3+, spin 1/2), 2.03 eV for Sn on N (3+), 0.78 eV for the N vacancy (+), 0.87 eV for the O vacancy (+, spin 1/2), 1.97 eV for Sn on O (2+), 0.99 eV for the CN₂ vacancy (+, spin 1/2), 1.02 eV for N on C (+), 4.11 eV for C on O (4+), 3.65 eV for interstitial N (3+), 4.90 eV for interstitial C (4+), 4.12 eV for C on O (3+, spin 1/2), 2.83 eV for Sn on N (2+, spin 1/2), 4.72 eV for interstitial C (3+, spin 1/2), 3.49 eV for interstitial N (2+, spin 1/2), 3.67 eV for interstitial C (2+), 4.00 eV for C on O (2+), 2.03 eV for interstitial Sn (+, spin 1/2), 2.41 eV for interstitial N (+), 2.92 eV for Sn on O (+, spin 1/2), 3.54 eV for Sn on N (+), 3.69 eV for interstitial C (+, spin 1/2), 4.36 eV for C on O (+, spin 1/2) and 4.80 eV for N on Sn (+). Where a defect costs more at a greater charge, by these energies it never takes that charge with the Fermi level in the gap. For a lower form of N on Sn (+) there is only a rough estimate from PBEsol, by which it would pin the Fermi level later. Around the CN₂ vacancy (2+), its 8 nearest Sn (at first 3.20 to 3.62 Å away) move by up to 0.4 Å outwards, and its 4 nearest C (at first 3.90 Å away) move about 0.05 Å inwards, counted from where the ion's middle was.", "n-type limit: not settled, since the atoms didn't settle around O on Sn (4−), which might pin first. The structures that did settle put it at 0.68 eV or more, counted from the conduction-band bottom into the gap. With the Fermi level at that value, the Sn vacancy (2−) costs nothing. This is in the same growth.", "In that growth, with the Fermi level at the conduction-band bottom, the formation energies, in the order in which the acceptors would pin it, are −1.36 eV for the Sn vacancy (2−), −0.54 eV for N on O (−), −1.07 eV for interstitial O (2−), −1.48 eV for the C vacancy (4−), −1.08 eV for interstitial N (3−), 0.17 eV for interstitial N (2−, spin 1/2), 1.43 eV for N on Sn (5−), 1.59 eV for N on Sn (4−, spin 1/2), 1.28 eV for the N vacancy (3−), 1.70 eV for N on Sn (3−), 1.45 eV for C on O (2−), 3.05 eV for Sn on N (4−, spin 1/2), 1.66 eV for the N vacancy (2−, spin 1/2), 2.84 eV for Sn on N (3−), 0.99 eV for C on N (−), 1.04 eV for interstitial N (−), 2.66 eV for Sn on O (2−), 2.74 eV for O on Sn (2−), 2.88 eV for N on Sn (2−, spin 1/2), 3.25 eV for Sn on N (2−, spin 1/2), 3.58 eV for O on C (2−), 1.92 eV for the N vacancy (−), 2.70 eV for C on O (−, spin 1/2), 3.27 eV for Sn on O (−, spin 1/2), 3.56 eV for Sn on N (−), 4.15 eV for N on Sn (−) and 4.75 eV for O on C (−, spin 1/2). Where a defect costs more at a greater charge, by these energies it never takes that charge with the Fermi level in the gap. For a lower form of N on Sn (−), a lower form of N on Sn (2−, spin 1/2), a lower form of Sn on O (2−) and Sn on O (4−) there is only a rough estimate from PBEsol, by which each would pin the Fermi level later. Around the Sn vacancy (2−), its 2 nearest O (at first 2.11 to 2.35 Å away) move by up to 0.3 Å outwards, and its 2 nearest N (at first 2.23 to 2.42 Å away) move about 0.2 Å outwards.", "The N vacancy (3+), the N vacancy (2+), O on C (2+), O on C (+), O on Sn (2+), O on Sn (+), N on Sn (3+), N on Sn (2+), C on O (6+), C on O (5+), Sn on N (5+) and Sn on N (4+) are left out, since each doesn't hold that charge here, and takes electrons from the valence band or from distant atoms. O on C (4−), O on C (3−), C on O (4−) and C on O (3−) are left out, since each doesn't hold that charge here, and gives electrons to the conduction band or to distant atoms. Whether a defect holds a charge was tested only in PBEsol or r²SCAN, so a state that is left out might be held with the Fermi level between r²SCAN's band edge and HSE06's. The p-type limit lies beyond r²SCAN's own band edge, so such a state could pin the Fermi level sooner. A hole or an electron in a wide orbital that is made of a band's own states is taken to move with that band's edge from r²SCAN to HSE06. The formation energies above include that change, which is 0.48 eV for interstitial N (3+), 0.24 eV for interstitial N (2+, spin 1/2), 0.48 eV for interstitial Sn (4+), 0.24 eV for interstitial Sn (3+, spin 1/2) and 0.19 eV for Sn on N (4−, spin 1/2)."]}, "run_times": {"this_property": ["Our DFT code, r²SCAN single point (24 atoms, 24 k-points): 17 s on 4 vCPUs (AMD EPYC).", "Our DFT code, HSE06 single point with band energies (24 atoms, 24 k-points, bands at 3 k-points): 3.6 min on 16 vCPUs (AMD EPYC).", "Our DFT code, r²SCAN single point with band energies (24 atoms, 64 k-points, bands at 4 k-points): 27 s on 4 vCPUs (AMD EPYC).", "Our DFT code, r²SCAN DFPT Γ-point phonons, permittivity and Born charges with their ground state (24 atoms, 40 k-points, further k-points of its own for the field's response): 1.8 min on 16 vCPUs (AMD EPYC).", "Our DFT code, r²SCAN DFPT Γ-point phonons with their ground state (24 atoms, 168 k-points): 3.5 min on 16 vCPUs (AMD EPYC).", "pydefect, finite-size charge corrections, 196 runs: 2 to 5 s each on 4 vCPUs, summing to 8.2 min.", "Its runs, timed or not, include those on the perfect crystal, and any on an element, but not those behind its hull of competing phases."]}}